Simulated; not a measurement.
{"formula": "NpBr4F", "space_group": "I4/m", "property": "orbital make-up of the electronic states", "method": {"name": "r²SCAN+rVV10, with Löwdin's projections of the states", "program": "our DFT code", "known_error": "In our tests on 61 crystals, our DFT code and VASP agreed within 0.05 eV on a centre and 1 point on a share nine times in ten, but another choice of orbitals often changes a share by 10 to 60% of itself, and typically moves a centre by 0.1 eV, or by 0.3 for an early metal's d and 0.7 for a metal's p."}, "notes": ["Our DFT code projects the states on free atoms' orbitals, made orthogonal by Löwdin's method, and our own script averages over energy, so counts and shares are approximate.", "A shell's centre is the mean energy of the middle 80% of its filled states, over all its element's atoms, and its marks are the means around their 10% and 90% points. Its count includes its share of the bonds, so a formally empty shell has one too.", "What a shell has below the lowest energy that is counted, as in the 2s bands of N, O and F, is left out, so its count can be short.", "Energies are from the valence-band top, and states are counted down to −12 eV. A shell may have gaps between its marks, so its centre is a mean and needn't be a level. Weight in a distant band can pull a mark far out, and the centre too.", "In reality the 5f states of Np are much changed by spin–orbit coupling and by correlation, which are left out, so their figures are only a rough guide.", "The shares of the highest filled and the lowest empty state are means over any states that are degenerate with them. Those within 0.3 eV can differ, since a flatter band nearby can outweigh that state.", "The rest of the states lies in shells that aren't named, such as most elements' outer s, or in no orbital, as between the atoms. Most metals' empty p shells aren't projected on, so their neighbours' counts and shares take in part of that weight.", "The d shell of Np is wide enough to take in part of the neighbours' states, so its weight in the filled states can be too high.", "These states are calculated without spin–orbit coupling, which would split Br 4p.", "The remaining notes are on the crystal's structure and ground state.", "A partly filled 5f shell has several states in r²SCAN, and a calculation can end in one that is up to 0.1 eV per atom above the lowest, with another gap and another ranking of the magnetic orders.", "The ground state's moments on neptunium are the spins alone, without the orbital moments that spin–orbit coupling brings. The real moments on neptunium, and their order, may be quite different, or they may vanish.", "r²SCAN puts the filled 5f levels of neptunium too high and the empty ones too low, so the real gap may be much wider than r²SCAN's, as it was by 1.5 to 2 eV in our tests of three dioxides.", "r²SCAN+rVV10 can choose the wrong magnetic order, or give one to a crystal that really has none."], "caution": "The crystal's structure or ground state is in some doubt; see the notes after the results.", "values": {"filled_shells": {"Np 6d": {"electrons_per_atom": 1.7, "centre_eV": -2.62, "lower_mark_eV": -5.4, "upper_mark_eV": -0.9}, "Np 5f": {"electrons_per_atom": 3.8, "centre_eV": -0.91, "lower_mark_eV": -2.5, "upper_mark_eV": -0.2}, "Br 4p": {"electrons_per_atom": 5.1, "centre_eV": -1.43, "lower_mark_eV": -2.7, "upper_mark_eV": -0.5}, "F 2p": {"electrons_per_atom": 5.4, "centre_eV": -5.09, "lower_mark_eV": -6.2, "upper_mark_eV": -4.5}}, "shares_within_0.3_eV_of_the_valence_band_top_percent": {"Br 4p": 65, "Np 5f": 33, "F 2p": 1, "the rest": 1}, "shares_within_0.3_eV_of_the_conduction_band_bottom_percent": {"Np 5f": 70, "Br 4p": 29, "the rest": 1}, "shares_of_the_highest_filled_state_percent": {"Br 4p": 62, "Np 5f": 36, "F 2p": 1, "the rest": 1}, "shares_of_the_lowest_empty_state_percent": {"Np 5f": 66, "Br 4p": 32, "the rest": 2}, "other_spins_edge_below_the_valence_band_top_eV": 0.3, "other_spins_edge_above_the_conduction_band_bottom_eV": 0.73, "top_and_bottom_have_opposite_spins": false}, "structure": {"cell": {"a": 9.21, "c": 4.462}, "sites": [["Np", "2a", 0, 0, 0], ["Br", "8h", 0.0749, 0.2755, 0], ["F", "2b", 0, 0, 0.5]], "relaxed_in": "r²SCAN+rVV10", "starting_structure": "a calculated one from the Alexandria database"}, "ground_state": {"method": "r²SCAN+rVV10", "program": "our DFT code", "energy_above_hull_meV_per_atom": 63, "magnetic_order": "ferromagnetic", "kind_of_order_is_decided_in_this_method": false}, "notes_on_the_results": {"notes": ["The remaining notes are on the crystal's structure and ground state.", "The magnetic order is undecided, since an order that lay near or below parallel spins in rougher runs has no final run on this structure.", "A distortion to a lower symmetry shifts atoms by up to 0.02 Å, which is averaged out in the structure that is given."]}, "run_times": {"this_property": ["Our DFT code, r²SCAN+rVV10 single point with density of states (12 atoms, 48 k-points, 567-point k-mesh for the density of states, spin-polarised): 3.0 min on 16 vCPUs (Intel Xeon)."]}}